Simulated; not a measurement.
{"formula": "BaSrO2", "space_group": "R-3m", "property": "quasiparticle band gap", "method": {"name": "G₀W₀ from r²SCAN, without phonons or spin–orbit coupling, but for the values that name the coupling", "program": "dft", "known_error": "In our tests on 25 oxides such as SnO₂, CaO and LaAlO₃, G₀W₀ from r²SCAN missed 12 measured band gaps by 0.4 eV on average, either way, and lay 0.3 above 13 edges of absorption."}, "notes": ["For the gap with spin–orbit coupling, each band edge is moved as the coupling moves it in r²SCAN.", "Excitons absorb light below this gap: by some tens of meV in a covalent semiconductor, by up to several tenths of an eV in an oxide, and by 1 to 4 eV where molecular ions or separate groups, such as NO₂⁻ or VO₄³⁻, hold them.", "The DFT code gives the quasiparticle levels, and our own scripts extrapolate them in plane waves and k-points and interpolate them onto a denser mesh of k-points.", "Coordinates of k are in the reciprocal axes of the conventional cell."], "caution": "Some of these results are doubtful; see the notes after them.", "structure": {"cell": {"a": 3.775, "c": 18.621}, "sites": [["Ba", "3a", 0, 0, 0], ["Sr", "3b", 0, 0, 0.5], ["O", "6c", 0, 0, 0.2448]], "relaxed_in": "r²SCAN", "starting_structure": "a calculated one from the Materials Project"}, "values": {"band_gap_eV": 4.63, "gap_type": "direct, or nearly so", "valence_top_at": "zone-boundary point k = (0, 0.5, 1)", "conduction_bottom_at": "zone-boundary point k = (0, 0.5, 1)", "least_direct_gap_eV": 4.63, "numerical_error_eV": 0.08, "quasiparticle_weight_at_valence_top": 0.75, "quasiparticle_weight_at_conduction_bottom": 0.84, "gap_between_the_same_states_in_r²SCAN_eV": 3.03, "gap_between_the_same_states_with_bare_exchange_eV": 12.0, "band_gap_with_spin_orbit_eV": 4.58, "least_direct_gap_with_spin_orbit_eV": 4.58}, "ground_state": {"method": "r²SCAN", "program": "dft", "energy_above_hull_meV_per_atom": 23, "band_gap_eV": 3.03, "magnetic_order": "none"}, "notes_on_the_results": {"notes": ["Other k-points, in another valley or along a flat band, lie so near an edge in energy that whether the gap is direct is too close to tell. Taken at face value, the valence band is 0.03 eV lower at Γ than at the zone-boundary point k = (0, 0.5, 1).", "On 128 k-points, with the screening and the empty bands cut off at 100 eV, G₀W₀'s gap is an unconverged 4.03 eV. Extrapolating the mesh, from 32 and 128 points, changes that by +0.01 eV. Extrapolating the basis, by runs with harder PAW files and cutoffs of up to 400 eV on a coarser mesh, and by a remainder that is fitted to higher cutoffs in small cells, changes it by +0.58 eV. The numerical error is about ±0.08 eV, mostly from the basis.", "The remaining notes are on the crystal's structure and ground state.", "Learned potentials relaxed some other structures of this formula and put them higher, and DFT didn't calculate them, so one may still be lower."]}, "run_times": {"this_property": ["G₀W₀@r²SCAN quasiparticle energies with their ground state, 6 runs (4 atoms): from 3 s (4 k-points, 190 bands, 100 eV screening cutoff) to 25 s (4 k-points, 1,408 bands, 400 eV screening cutoff) on 4 vCPUs, summing to 59 s.", "r²SCAN single point with band energies (4 atoms, 108 k-points, bands at 12 k-points): 2 s on 4 vCPUs (AMD EPYC 9R45).", "r²SCAN+SOC single point with band energies (4 atoms, 108 k-points, with a search for the band edges over many further k-points): 9 s on 4 vCPUs (AMD EPYC).", "Together these used 4.7 vCPU-minutes."]}}